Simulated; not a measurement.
{"formula": "Sr3Ta6Si4O26", "space_group": "P-62m", "property": "dielectric response", "method": {"name": "r²SCAN perturbation theory, at 0 K", "program": "dft", "known_error": "In our tests against measurements, in r²SCAN, electronic permittivities under 5, in transition metals' compounds, were typically 10% off (4 crystals), and static ones over 40 were from 6 to 130% too high, the largest worst (8, mostly measured at room temperature)."}, "notes": ["The indices and the reflectance, at normal incidence, hold well below the gap and above the vibrations, and the polarisability is by Clausius and Mossotti's relation. A single permittivity is a mean over directions, and the single index and the reflectance follow from the mean electronic permittivity. The principal indices are listed lowest first, and the birefringence is their spread.", "Tensors have x along a and y in the plane of a and b, and a Born tensor is that of the atom at its site's listed position, with a row for each direction of the field. An element's sites are numbered in the structure's order.", "The listed frequencies are harmonic, at Γ and transverse, with each degenerate set given once. Stability away from Γ wasn't calculated.", "The static permittivity is for a cell that keeps its shape, so it leaves out any part from a piezoelectric strain.", "The values leave out spin–orbit coupling.", "The remaining notes are on the crystal's structure and ground state.", "In a wide-gap oxide of Ti, V, Nb, Ta, Mo or W, the gap in r²SCAN is typically 0 to 15% below the measured edge of absorption, by our tests."], "structure": {"cell": {"a": 8.932, "c": 7.633}, "sites": [["Sr", "3f", 0.3993, 0, 0], ["Ta", "6i", 0.7616, 0, 0.255], ["Si", "4h", "1/3", "2/3", 0.2891], ["O", "2d", "1/3", "2/3", 0.5], ["O", "3f", 0.7848, 0, 0], ["O", "3g", 0.713, 0, 0.5], ["O", "6i", 0.187, 0, 0.2713], ["O", "12l", 0.1774, 0.6868, 0.2061]], "relaxed_in": "r²SCAN", "starting_structure": "a measured one from the Crystallography Open Database"}, "values": {"static_permittivity": 43.9, "electronic_permittivity": 3.77, "ionic_permittivity": 40.2, "refractive_index": 1.94, "principal_refractive_indices": [1.887, 1.887, 2.045], "birefringence": 0.158, "reflectance_below_the_gap": 0.102, "electronic_polarisability_Å3_per_formula_unit": 60.4, "static_permittivity_tensor": [[30.4, 0, 0], [0, 30.4, 0], [0, 0, 71.0]], "electronic_permittivity_tensor": [[3.56, 0, 0], [0, 3.56, 0], [0, 0, 4.18]], "born_charges_e": [{"site": "Sr", "mean": 2.57, "tensor": [[3.14, 0, 0], [0, 2.2, 0], [0, 0, 2.36]]}, {"site": "Ta", "mean": 7.23, "tensor": [[6.85, 0, 0.68], [0, 5.91, 0], [-1.1, 0, 8.93]]}, {"site": "Si", "mean": 3.87, "tensor": [[4.08, 0.47, 0], [-0.47, 4.08, 0], [0, 0, 3.47]]}, {"site": "O1", "mean": -2.0, "tensor": [[-1.3, -0.14, 0], [0.14, -1.3, 0], [0, 0, -3.42]]}, {"site": "O2", "mean": -3.05, "tensor": [[-1.28, 0, 0], [0, -1.34, 0], [0, 0, -6.52]]}, {"site": "O3", "mean": -3.07, "tensor": [[-1.24, 0, 0], [0, -0.96, 0], [0, 0, -7.0]]}, {"site": "O4", "mean": -2.53, "tensor": [[-1.45, 0, 0.18], [0, -4.7, 0], [0.06, 0, -1.42]]}, {"site": "O5", "mean": -2.42, "tensor": [[-3.89, 0.55, -0.07], [0.9, -1.83, -0.12], [-0.21, 0, -1.55]]}], "infrared_active_frequencies_cm-1": [64, 75, 83, 89, 121, 139, 158, 182, 188, 226, 233, 239, 253, 270, 296, 316, 320, 373, 393, 403, 429, 437, 494, 525, 555, 567, 756, 890, 924, 1005, 1037, 1158], "permittivity_that_each_adds": [9.37, 0.36, 12.9, 0.76, 0.94, 6.54, 0.83, 0.0, 0.21, 2.35, 0.19, 0.3, 0.0, 0.92, 1.16, 0.05, 0.56, 0.07, 0.16, 0.02, 0.0, 0.03, 0.73, 0.02, 0.04, 0.73, 0.63, 0.0, 0.22, 0.01, 0.05, 0.06], "other_optical_frequencies_cm-1": [44, 45, 71, 79, 82, 93, 100, 128, 131, 143, 152, 173, 183, 214, 239, 245, 246, 270, 272, 279, 300, 315, 384, 387, 393, 394, 427, 438, 501, 508, 518, 551, 627, 633, 644, 724, 739, 861, 917, 943, 1009, 1032, 1035, 1148], "highest_polar_longitudinal_frequency_cm-1": 1199}, "ground_state": {"method": "r²SCAN", "program": "dft", "energy_above_hull_meV_per_atom": 5, "magnetic_order": "none"}, "notes_on_the_results": {"notes": ["Of the 40.2 that the ions add to the mean permittivity, 12.9 comes from the vibration at 83 cm⁻¹ (kinetic energy 43% Ta, 30% Sr and 19% O), 9.36 from that at 64 cm⁻¹ (64% Sr and 29% O) and 6.54 from that at 139 cm⁻¹ (55% Sr and 36% O). The polar vibrations' mean frequency, weighted by what each adds and taken over inverse squares, is 91 cm⁻¹.", "The lowest optical vibration's kinetic energy is 69% Sr and 23% O, and the highest one's 82% O and 18% Si."]}, "run_times": {"this_property": ["r²SCAN DFPT Γ-point phonons, permittivity and Born charges with their ground state (39 atoms, 3×3×3 k-mesh, further k-points of its own for the field's response): 2.7 min on 16 vCPUs (AMD EPYC)."]}}